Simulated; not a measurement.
{"formula": "Ag2O", "space_group": "Pn-3m", "property": "surface energy and band edges", "of": {"face": "(2 2 1)", "terminations": ["half a plane of Ag, with O at 0.40 Å beneath it as cut", "half a plane of Ag, with O at 0.40 Å beneath it as cut"]}, "method": {"name": "r²SCAN on a slab", "program": "dft", "known_error": "In our r²SCAN tests on ten faces, ionisation energies were 0.8 eV too low on average and up to 1.7 (MgO and ZnO), and seven faces' affinities 0.4 eV off on average and up to 1.2; the surface energy is untested."}, "notes": ["The cut leaves half of one plane on each side, and a face that ends in a whole plane can have very different values.", "The cut breaks 5.9 Ag–O (2.06 Å) bonds per nm², for the two new faces together.", "The slab's two sides end in the same planes, but their atoms may lie differently, so its energy and stress are their means, and any pair of numbers has one for each.", "The slab is bare and stoichiometric. A learned potential (PET-OMat) chose its cut and starting positions, from which r²SCAN relaxed it, with its middle held. A reconstruction may have been missed.", "The remaining notes are on the crystal's structure and ground state.", "r²SCAN puts Cu's and Ag's filled d levels too high, so such a compound's gap is typically 0.8 to 1.5 eV too narrow, and can close."], "caution": "Some of these results are doubtful; see the notes after them.", "structure": {"origin_choice": 2, "cell": {"a": 4.757}, "sites": [["Ag", "4b", 0, 0, 0], ["O", "2a", 0.25, 0.25, 0.25]], "relaxed_in": "r²SCAN", "starting_structure": "a measured one from the Crystallography Open Database", "slab": {"atoms": 132, "thickness_A": 17.4, "surface_cell": {"a": 10.64, "b": 13.45, "gamma": 108.4}}}, "values": {"mean_surface_energy_J_per_m2": 0.63, "ionisation_energy_eV": [5.2, 5.2], "electron_affinity_eV": [4.96, 4.96], "mean_tensile_surface_stress_averaged_over_directions_N_per_m": 0.6, "outer_atoms_move_out_from_slab_middle_A": [{"Ag": -1.15}, {"Ag": -1.15}]}, "ground_state": {"method": "r²SCAN", "program": "dft", "energy_above_hull_meV_per_atom": 0, "magnetic_order": "none"}, "notes_on_the_results": {"notes": ["Relaxing moves Ag atoms by up to 2.0 Å, so the values are of a face that has rearranged, and may no longer end as it was cut.", "HSE06 wasn't run on this slab, and so gives no band edges, but it gives the crystal a gap of 1.14 eV.", "The surface stress isn't converged with thickness: a thinner slab gives 0.4 N/m.", "Another cut of this face gives 0.67 J/m²."]}, "run_times": {"this_property": ["The learned potential PET-OMat, first guess at the structure, which DFT may not use (6 atoms): 9 s on 4 vCPUs (AMD EPYC).", "The learned potential PET-OMat, screening and relaxations of candidate slabs, 3 runs (at most 128 atoms): from 1.9 min (1 face) to 5.2 min (8 faces) on 16 vCPUs (AMD EPYC), summing to 11 min.", "r²SCAN relaxation in a fixed cell, 8 runs (cell with vacuum): from 74 s (60 atoms, 8 k-points, 5 steps) to 14 min (132 atoms, 6 k-points, 8 steps) on 16 vCPUs (AMD EPYC), summing to 36 min.", "r²SCAN single point, 14 runs: from 21 s (12 atoms, 198 k-points) to 5.6 min (132 atoms, 9 k-points, cell with vacuum) on 16 vCPUs, summing to 35 min.", "r²SCAN single point, 3 runs: from 13 s (12 atoms, 160 k-points) to 37 s (12 atoms, 195 k-points) on 4 vCPUs (AMD EPYC), summing to 70 s.", "r²SCAN single point with band energies, 3 runs (cell with vacuum): from 4.5 min (84 atoms, 15 k-points, bands at 17 k-points) to 11 min (132 atoms, 9 k-points, bands at 14 k-points) on 16 vCPUs (AMD EPYC), summing to 21 min.", "r²SCAN single point with band energies, 2 runs (6 atoms, bands at 1 k-point): 6 s (128 k-points) and 6 s (256 k-points) on 4 vCPUs (AMD EPYC).", "HSE06 single point (6 atoms, 128 k-points): 11 s on 16 vCPUs (AMD EPYC).", "HSE06 single point (60 atoms, 6 k-points, cell with vacuum): 35 min on 32 vCPUs (AMD EPYC).", "Together these used 46 vCPU-hours.", "These runs were for 5 cuts of its faces together."]}}